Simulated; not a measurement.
{"formula": "MgNb2O6", "space_group": "Pbcn", "property": "surface energy and band edges", "of": {"face": "(1 0 0)", "termination": "half a plane of Mg, with O at 1.13 Å beneath it as cut"}, "method": {"name": "r²SCAN on a slab, with HSE06 for the band edges that are marked so", "program": "dft", "known_error": "In our tests on ten faces, ionisation energies were on average 0.4 eV off in HSE06 and 0.8 in r²SCAN, and up to 1.1 and 1.7 too low (MgO), and seven faces' affinities 0.3 and 0.4 eV off on average, and up to 0.9 and 1.2; the surface energy is untested."}, "notes": ["Those differ slightly, which adds to the error of any difference between the runs, and can by itself fail a check.", "The cut leaves half of one plane on each side, and a face that ends in a whole plane can have very different values.", "The cut breaks 20.9 Mg–O (2.07 to 2.12 Å) bonds per nm², for the two new faces together.", "The slab is bare and stoichiometric. A learned potential (PET-OMat) chose its cut and starting positions, from which r²SCAN relaxed it, with its middle held. A reconstruction may have been missed.", "The remaining notes are on the crystal's structure and ground state.", "In a wide-gap oxide of Ti, V, Nb, Ta, Mo or W, the gap in r²SCAN is typically 0 to 15% below the measured edge of absorption, by our tests."], "structure": {"cell": {"a": 14.218, "b": 5.716, "c": 5.028}, "sites": [["Mg", "4c", 0, 0.1655, 0.25], ["Nb", "8d", 0.1597, 0.3161, 0.748], ["O", "8d", 0.0793, 0.1154, 0.5904], ["O", "8d", 0.0958, 0.3948, 0.0714], ["O", "8d", 0.2444, 0.375, 0.4202]], "relaxed_in": "r²SCAN", "starting_structure": "a measured one from the Crystallography Open Database", "slab": {"atoms": 72, "thickness_A": 28.4, "surface_cell": {"a": 5.03, "b": 5.72, "gamma": 90.0}}}, "values": {"surface_energy_J_per_m2": 1.4, "ionisation_energy_eV": 5.52, "electron_affinity_eV": 1.4, "ionisation_energy_hse06_eV": 6.29, "electron_affinity_hse06_eV": 1.09, "gap_at_face_eV": 4.11, "tensile_surface_stress_averaged_over_directions_N_per_m": -3.2, "outer_atoms_move_out_from_slab_middle_A": {"Mg": -0.56}}, "ground_state": {"method": "r²SCAN", "program": "dft", "energy_above_hull_meV_per_atom": 0, "magnetic_order": "none"}, "run_times": {"this_property": ["The learned potential PET-OMat, first guess at the structure, which DFT may not use (36 atoms): 10 s on 4 vCPUs (AMD EPYC).", "The learned potential PET-OMat, screening and relaxations of candidate slabs, 4 runs: from 2.4 min (at most 128 atoms, 1 face) to 15 min (at most 128 atoms, 11 faces) on 16 vCPUs (AMD EPYC), summing to 25 min.", "r²SCAN relaxation in a fixed cell, 6 runs (cell with vacuum): from 14 s (36 atoms, 12 k-points, 7 steps) to 78 s (108 atoms, 8 k-points, 7 steps) on 16 vCPUs, summing to 4.7 min.", "r²SCAN single point, 8 runs (cell with vacuum): from 11 s (72 atoms, 3 k-points) to 41 s (108 atoms, 8 k-points) on 16 vCPUs (AMD EPYC), summing to 3.2 min.", "r²SCAN single point, 4 runs (36 atoms): from 18 s (9 k-points, cell with vacuum) to 27 s (32 k-points) on 4 vCPUs (AMD EPYC), summing to 95 s.", "r²SCAN single point with band energies, 3 runs (cell with vacuum): from 70 s (72 atoms, 16 k-points, bands at 38 k-points) to 95 s (108 atoms, 8 k-points, bands at 18 k-points) on 16 vCPUs (AMD EPYC), summing to 4.3 min.", "r²SCAN single point with band energies (36 atoms, 18 k-points, bands at 1 k-point): 10 s on 4 vCPUs (AMD EPYC).", "HSE06 single point (36 atoms, 18 k-points): 26 s on 16 vCPUs (AMD EPYC).", "HSE06 single point, 3 runs (cell with vacuum): from 3.4 min (36 atoms, 9 k-points) to 7.3 min (72 atoms, 3 k-points) on 16 vCPUs (AMD EPYC), summing to 17 min.", "Together these used 15 vCPU-hours.", "These runs were for 3 cuts of its faces together."]}}